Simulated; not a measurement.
{"formula": "Sr2CoPdO5", "space_group": "Cmc2_1", "property": "relaxed structure and formation energy", "method": {"name": "r²SCAN+U (U = 2.3 eV on Co)", "program": "dft", "known_error": "On oxides and halides with a U in our tests, it missed measured formation enthalpies by 0.03 eV per atom and volumes by 1% on average. Its competing phases and elements may have used any of our builds. Put on one zero, their energies agreed within 0.13 meV per atom in nine of ten, but about one magnetic run in fifty ended in another state."}, "notes": ["A learned potential took the relaxation's first steps, and DFT finished it. No distortion of lower symmetry was looked for, except any that an order of spins or orbitals brings, so the crystal may be unstable against one.", "The hull is built from a list of measured and predicted phases of these elements, in the same method. Most of those were relaxed by a learned potential and then loosely by DFT, which in a few left the potential's cell as it was.", "The energies of the metals with a U, and of O₂, F₂ and Cl₂, each have a shift that is fitted to measured formation enthalpies.", "A label such as Sr1 counts that element's sites, in the structure's order.", "Our list of phases has no other structure of this formula, so none was compared.", "Its gap is called direct or indirect in the zone of the magnetic cell, which is twice as large as the crystal's primitive cell and folds its bands.", "In our tests on oxides, the gap in r²SCAN with a U missed measured ones by 0.5 eV on average, and was about as often too wide as too narrow.", "r²SCAN+U can choose the wrong magnetic order, or give one to a crystal that really has none."], "caution": "Some of these results are doubtful; see the notes after them.", "values": {"formation_energy_eV_per_atom": -1.903, "energy_above_hull_meV_per_atom": 94, "band_gap_eV": 0.4, "gap_is_direct": false, "least_direct_gap_eV": 0.44, "density_g_per_cm3": 5.98, "volume_Å3_per_atom": 12.97, "magnetic_order": "antiferromagnetic", "kind_of_order_is_decided_in_this_method": true, "net_moment_μB_per_formula_unit": 0.0, "dimensions_of_bonding": 3, "is_polar": true, "nearest_neighbours_Å": {"Co–O": 1.88, "Pd–O": 2.04, "Sr–O": 2.44}, "neighbours": {"Sr1": "8 O (5 at 2.44 to 2.56 and 3 at 2.90 to 2.94 Å)", "Sr2": "8 O at 2.47 to 2.72 Å", "Co": "5 O (3 at 1.88 to 1.91 and 2 at 2.40 to 2.47 Å) [distorted CoO₅ trigonal bipyramid]", "Pd": "6 O at 2.04 to 2.09 Å [PdO₆ octahedron, angles 75 to 105°]", "O1": "2 Co at 1.91 Å, 1 Pd at 2.04 Å and 2 Sr at 2.72 and 2.94 Å", "O2": "2 Pd at 2.07 Å (105° apart) and 3 Sr (1 at 2.46 and 2 at 2.63 Å)", "O3": "2 Pd at 2.08 Å (104° apart), 1 Co at 2.47 Å and 3 Sr (1 at 2.57 and 2 at 2.90 Å)", "O4": "1 Pd at 2.09 Å, 1 Co at 2.40 Å and 4 Sr (2 at 2.56 and 2 at 2.59 Å)", "O5": "1 Co at 1.88 Å and 4 Sr (2 at 2.44 and 2 at 2.47 Å)"}, "shortest_distances_of_other_pairs_Å": {"Co–Pd": 3.11, "Sr–Pd": 3.12, "Sr–Co": 3.27, "Sr–Sr": 3.28, "Co–Co": 3.28, "Pd–Pd": 3.28}, "lowest_mixture_of_other_formulas": [{"formula": "Sr3Pd2O6", "space_group": "C2/c", "share_of_atoms": 0.611, "formation_energy_eV_per_atom": -2.103, "structure_is_by_analogy": true}, {"formula": "SrCo2O4", "space_group": "Pmmn", "share_of_atoms": 0.389, "formation_energy_eV_per_atom": -1.83, "structure_is_by_analogy": true}], "energy_above_that_mixture_meV_per_atom": 94}, "structure": {"cell": {"a": 3.278, "b": 14.107, "c": 10.098}, "sites": [["Sr", "4a", 0, 0.1084, 0], ["Sr", "4a", 0, 0.1309, 0.3896], ["Co", "4a", 0, 0.4683, 0.2247], ["Pd", "4a", 0, 0.2157, 0.6747], ["O", "4a", 0, 0.0722, 0.646], ["O", "4a", 0, 0.2791, 0.0493], ["O", "4a", 0, 0.3012, 0.299], ["O", "4a", 0, 0.3632, 0.6909], ["O", "4a", 0, 0.5002, 0.4056]], "relaxed_in": "r²SCAN+U (U = 2.3 eV on Co)", "before_relaxation": {"source": "a calculated one from the Alexandria database", "space_group": "Cmc2_1", "cell": {"a": 3.354, "b": 14.151, "c": 10.478}, "sites": [["Sr", "4a", 0, 0.0971, 0], ["Sr", "4a", 0, 0.1328, 0.3616], ["Co", "4a", 0, 0.4497, 0.2159], ["Pd", "4a", 0, 0.2175, 0.6422], ["O", "4a", 0, 0.0701, 0.6225], ["O", "4a", 0, 0.2737, 0.0181], ["O", "4a", 0, 0.3016, 0.2622], ["O", "4a", 0, 0.3622, 0.6718], ["O", "4a", 0, 0.4994, 0.3811]]}}, "notes_on_the_results": {"notes": ["Through its 8 O, Sr1 shares faces with 3 Sr, edges with 3 Sr, 4 Co and 3 Pd, and corners with 4 Sr and 3 Pd. Through its 8 O, Sr2 shares faces with 3 Sr and 1 Pd, edges with 3 Sr, 2 Co and 2 Pd, and corners with 4 Sr, 3 Co and 2 Pd. Through its 5 O, Co shares edges with 6 Sr and 2 Pd, and corners with 3 Sr, 2 Co (Co–O–Co 118°) and 1 Pd. Through its 6 O, Pd shares a face with 1 Sr, edges with 5 Sr, 2 Co and 2 Pd, and corners with 5 Sr and 1 Co.", "The formation energy is relative to fcc Sr (ferromagnetic in r²SCAN, unlike the real metal; the moments lower that metal by about 8 meV per Sr atom), Co's fitted energy, fcc Pd (ferromagnetic in r²SCAN, unlike the real metal; the moments lower that metal by about 10 meV per Pd atom) and O₂'s fitted energy.", "Occupations of the d shells' natural orbitals, out of 1 for each spin, with U = 2.3 eV on Co: Co, majority 0.99 × 4, 0.98 and minority 0.98, 0.97, 0.16 × 2, 0.08.", "The electrons with a U may settle in several states, and this is the lowest that a search found in this cell."]}, "run_times": {"relaxation_and_ground_state": ["The learned potential PET-OMat, first guess at the structure, which DFT may not use (18 atoms): 9 s on 4 vCPUs (AMD EPYC).", "r²SCAN+U single point, 7 runs: from 27 s (18 atoms, 80 k-points, light settings) to 51 s (18 atoms, 80 k-points, spin-polarised, light settings) on 4 vCPUs (AMD EPYC), summing to 4.7 min.", "r²SCAN+U single point, 14 runs (spin-polarised): from 15 s (18 atoms, 80 k-points, light settings) to 2.1 min (72 atoms, 36 k-points, light settings) on 16 vCPUs (AMD EPYC), summing to 12 min.", "r²SCAN+U search for the lowest filling of the orbitals, 2 runs (spin-polarised, light settings): 77 s (36 atoms, 6 k-points) and 1.9 min (18 atoms, 10 k-points) on 4 vCPUs (AMD EPYC).", "r²SCAN+U relaxation, 2 runs (spin-polarised): 62 s (36 atoms, 40 k-points, 7 steps) and 1.7 min (18 atoms, 180 k-points, 12 steps) on 16 vCPUs (AMD EPYC).", "r²SCAN+U single point with band energies, 3 runs (36 atoms, 90 k-points, spin-polarised): from 52 s (bands at 11 k-points) to 2.4 min (bands at 109 k-points) on 16 vCPUs (AMD EPYC), summing to 5.0 min.", "Together these used 5.7 vCPU-hours."]}}